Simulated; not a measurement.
{"formula": "YRu2Ge3", "space_group": "Cmcm", "property": "Mössbauer parameters", "of": {"nucleus": "99Ru"}, "method": {"name": "r²SCAN", "program": "dft", "known_error": "In our tests its isomer shifts missed 11 measured ones by 0.06 mm/s on average, of a range of 1.9."}, "notes": ["The parameters are for atoms at rest. Velocities are for the γ ray of 89.4 keV. The coupling is eQVzz, for the excited level's tabulated quadrupole moment Q of +231 mb (Stone, IAEA, INDC(NDS)-0833, 2021). A site's number counts its element's sites in the structure's order.", "The isomer shift is against Ru metal, from the density at the nucleus by a straight line that is fitted to the measured shifts of 11 sites. Four of those are complex ions, which we calculated in salts of our own choice. We haven't compared this nucleus's calculated couplings with measured ones."], "values": {"sites": {"Ru1": {"isomer_shift_mm_per_s": -0.44, "quadrupole_coupling_mm_per_s": -0.11, "Vzz_1e21_V_per_m2": -1.47, "asymmetry": 0.15, "Vzz_axis": "at 58° to its shortest bond (to Ge)"}, "Ru2": {"isomer_shift_mm_per_s": -0.45, "quadrupole_coupling_mm_per_s": -0.15, "Vzz_1e21_V_per_m2": -1.95, "asymmetry": 0.06, "Vzz_axis": "along a"}}, "mean_isomer_shift_mm_per_s": -0.45}, "structure": {"cell": {"a": 4.208, "b": 12.003, "c": 8.396}, "sites": [["Y", "4c", 0, 0.1927, 0.25], ["Ru", "4a", 0, 0, 0], ["Ru", "4c", 0, 0.4726, 0.25], ["Ge", "4c", 0, 0.8732, 0.25], ["Ge", "8f", 0, 0.3833, 0.5252]], "relaxed_in": "r²SCAN", "starting_structure": "a calculated one from the Alexandria database"}, "ground_state": {"method": "r²SCAN", "program": "dft", "energy_above_hull_meV_per_atom": 103, "magnetic_order": "none"}, "notes_on_the_results": {"notes": ["By Löwdin's projections, Ru1's d orbitals hold 7.49 electrons, and dxy + dx²−y² − (dxz + dyz)/2 − dz² is −0.26, with z along the axis of Vzz; Ru2's d orbitals hold 7.46 electrons, and dxy + dx²−y² − (dxz + dyz)/2 − dz² is +0.01, with z along the axis of Vzz. These counts move charge from anions to cations, so they compare only between sites with like neighbours, and to about 0.03 electron. A positive imbalance makes Vzz more positive, but uneven p orbitals, which aren't counted, often outweigh it."]}, "run_times": {"this_property": ["r²SCAN single point with electric field gradients (12 atoms, 864 k-points): 26 s on 16 vCPUs (Intel Xeon).", "r²SCAN single point with electric field gradients (12 atoms, 400 k-points): 41 s on 4 vCPUs (Intel Xeon).", "r²SCAN single point (12 atoms, 400 k-points): 63 s on 4 vCPUs (Intel Xeon).", "Together these used 14 vCPU-minutes."]}}